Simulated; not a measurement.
{"material": "amorphous Lu₀.₆Si₀.₄O₁.₇ on 4H-SiC", "family": "amorphous insulators on GaN and silicon carbide", "design": {"channel": "4H-SiC", "host": "Lu", "guest": "Si", "share": 0.4, "nitrogen": 0}, "what": "band alignment of amorphous Lu₀.₆Si₀.₄O₁.₇ on 4H-SiC(0001)", "method": "The line-up is the mean of 10 stacks in r²SCAN, and the insulator's edges are the median of 6 vibrating cells in dielectric-dependent PBE0. All were quenched with the learned potential PET-MAD. The channel's edges are HSE06's, with spin–orbit coupling. The code is our DFT code, but for the channel's lattice and spin–orbit shift and the permittivity, which are VASP's. The interfaces are abrupt, with no interlayer. A stack has a gap if r²SCAN gives it over 0.3 eV at its one k-point. The others are averaged in, and the barriers are unsound if they are the majority. The optical permittivity is from r²SCAN in VASP.", "check_against_measurements": {"summary": "Barriers for holes were compared with 18 photoemission values from three groups, mostly of simple oxides on GaN. A change of insulator within one group's values was 0.63 eV off, against 1.03 eV for predicting no change, but among the metal oxides alone it was hardly better than predicting no change. Barriers for electrons failed the same check (1.6 eV off, no better than no change), and oxynitrides, the interface's own dipole and the other properties are unchecked.", "properties": {"barrier for holes": {"bar": "missed, with an error in a change of 0.63 eV, where 0.5 was allowed and predicting no change gives 1.03", "least_change_taken_as_resolved": "0.65 eV"}}, "failed": {"barrier for electrons": "an error in a change of 1.63 eV, against a bar of 0.50 and 1.60 for predicting no change"}}, "known_limit": "Against 12 measured cases on GaN and SiC, ten of this method's conduction edges were within about 0.8 eV, as often high as low. MgO's was about 3 eV too low, and that of an oxide of Al and Ti 1.5 eV too high. So a change in the barrier for electrons between insulators was no better than predicting none.", "caveats": ["By our own rule, a cell is partly crystallised if its cations' strongest Bragg peak is over half a perfect crystal's. Glassy ones have 0.15 to 0.4 of it, and some lie between.", "The hybrid's gaps of these glasses can miss those of real films by about 2 eV either way. Silica's is 9.9 eV against a measured 8.9 (Afanas'ev and Stesmans, 2000), and MgO's barriers on GaN are 2.3 eV for holes and 0.1 for electrons, against a measured 1.2 and 2.8 (Supardan and colleagues, 2019)."], "percent_of_stacks_with_a_gap": 100.0, "channel_gap_ev": 3.137, "values": {"electron_barrier_ev": 1.35, "hole_barrier_ev": 2.309, "insulator_gap_ev": 6.796, "density_g_cm3": 6.482, "optical_permittivity": 3.036}, "standard_errors_of_sampling": {"electron_barrier_ev": 0.125, "hole_barrier_ev": 0.149, "insulator_gap_ev": 0.142, "density_g_cm3": 0.022, "optical_permittivity": 0.008}, "partly_crystallised_but_counted_with_the_rest": {"stacks": "0 of 10", "cells_of_the_glass": "0 of 6"}, "definitions": "The barrier for holes is the channel's valence edge less the insulator's, and that for electrons is the insulator's conduction edge less the channel's. By our own rule, the glass's valence edge passes over one filled level for every 20 anions, which in oxides usually puts it 0.2 to 0.7 eV under the highest, and with nitrogen can put it further. Its conduction edge passes over up to as many empty levels that are spread over fewer than ten atoms.", "run_times": ["r²SCAN and HSE06 on the channel's crystal in our DFT code (8 atoms): 8 s on 16 vCPUs (Intel Xeon).", "melt, quench and vibrations of the glass with PET-MAD, 6 runs (108 atoms): 1,813 to 1,977 s each on 4 vCPUs (AMD EPYC, Intel Xeon).", "r²SCAN relaxation of the glass in our DFT code, 6 runs (108 atoms): 291 to 791 s each on 16 vCPUs (AMD EPYC).", "levels of the glass in our DFT code, once with HSE06 and twice with dielectric-dependent PBE0, 6 runs (108 atoms): 370 to 721 s each on 16 vCPUs (AMD EPYC, Intel Xeon).", "melt and quench of the insulator on the channel with PET-MAD, 10 runs (280 atoms): 692 to 1,632 s each on 16 vCPUs (AMD EPYC, Intel Xeon).", "r²SCAN relaxation of the stack in our DFT code, 10 runs (376 atoms): 277 to 539 s each on 16 vCPUs (AMD EPYC, Intel Xeon)."]}